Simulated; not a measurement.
{"film": "amorphous InGaZnO₄ (cooled at 3 K/ps)", "defect": "an oxygen vacancy", "method": "Plane-wave PAW DFT in VASP 6.6.1, with the potentials In_d, Ga_d_GW, Zn, O and H, at 450 eV, in a periodic amorphous cell of about 72 metal atoms, made self-consistent at the one k-point (¼, ¼, ¼). Each run begins with a rough one in PBEsol, which in a charged cell gives a BRMIX warning, as it starts from neutral atoms. Every run is a single point at a structure that r²SCAN relaxed in our DFT code, in a cell that a learned potential had quenched. A defect's structure is a minimum from a search about one site. It needn't be the lowest there, nor its charge the stable one. The cell has one defect for about 100 O, and a uniform background cancels any charge. Its O are matched to the perfect film's by the least movement, which also names any vacant site, and a distance from the defect is from the nearest of that site and its H. r²SCAN and LAK are meta-GGAs, and HSE06 is a screened hybrid. A quadrupole coupling, as NMR sees it, is C_Q = eQV_zz/h, where V_zz is the largest principal value in size of the electric field gradient at the nucleus, with the atoms at rest and no spin. η is that tensor's asymmetry, from 0 to 1, and near 1 the sign of C_Q means little. Q is 2.85783 for ²H, −25.58 for ¹⁷O, 772 for ¹¹⁵In, 107 for ⁷¹Ga and 122 for ⁶⁷Zn, in mb (Pyykkö, Mol. Phys. 116, 1328, 2018), the last good to 8%. The cores are frozen, so their polarisation is left out. The atoms described are any H, any hydroxyl's O, the nearest metal to any H on metal and, where electrons are trapped, the nearby metal or pair of metals whose spheres gain most s electrons in r²SCAN. Beside an H, those must also match the metals that hold the electrons in our DFT code. If that leaves no O or no metal, the most changed one is added, which is that within 4 Å whose 1s level the defect moves most, up or down. In, Ga and Zn count as bonded to O within 2.65, 2.35 and 2.5 Å, and to H within 2.45, 2.2 and 2.25, and H to O within 1.3.", "film's_making": "The film is modelled by 8 cubic, periodic and stoichiometric cells of 168 atoms, with no surface and no hydrogen of their own. A learned potential cooled each from a melt, at 3 K/ps from 1,900 to 700 K, at no pressure. r²SCAN relaxed the cells to zero pressure, though a cube keeps a shear stress of about 1 GPa, and aged them: it put a vacancy (neutral, and +2) or a proton at each O, or a hydride beside each metal atom, relaxed, undid that and relaxed again, and kept any form that was over 0.04 eV lower with no O–O or metal–metal bond. A wider search can still find lower ones. A sputtered or ALD film isn't made so, and its structure may differ.", "known_errors": "Against PySCF's r²SCAN with all electrons in 11 small molecules, the gradients at In, Ga and Zn were on average 10 to 12% too small with the usual potentials, and 2 to 4% with semicore ones, which free the next s and p shells. With either they were about 4% too small at O, and 3% too large at H. In four cells of amorphous InGaZnO₄, semicore potentials raised In's by 10%, Ga's by 9% and Zn's by 4%. No value here is corrected for that. In five defects' cells with the usual potentials, a cutoff of 600 eV or four k-points moved an element's in r²SCAN by under 1% on average. No larger cell was tried, and no second code has repeated a film.", "lab_check": "Against seven measured couplings of Zn, Ga and O in crystalline oxides and hydroxides, r²SCAN's median miss was 20%, which misses our bar of 15%, LAK's 20% and HSE06's 18%. r²SCAN's were 20 to 26% too small at three Ga, 43% at the one Zn, and up to 17% too large at three O. With semicore potentials, which we tried afterwards, its median miss was 18%. We found none at In or H, or in a film.", "series": "Quadrupole couplings: oxygen vacancies in amorphous InGaZnO₄ (cooled at 3 K/ps)", "cell": {"name": "cell 4, site 108", "atoms_with_no_defect": "In24 Ga24 Zn24 O96", "side_Å": 12.76, "film's_density_g/cm³": 5.88}, "charge": "0", "metals_about_the_vacant_site_in_the_perfect_film": "GaZn3", "atoms_within_4_Å_of_the_defect_or_described_below,_by_their_numbers_in_this_cell,_xyz_in_Å": "the vacant site: 0.00 0.00 0.00; Ga 37: -0.43 0.34 1.53; Zn 69: -0.59 -1.28 -1.07; Zn 50: 1.49 -1.02 0.23; O 75: 1.96 -0.93 -1.70; O 85: -1.29 -1.22 2.26; O 123: -2.17 1.70 -1.17; O 136: -1.77 1.53 2.05; Zn 67: -0.75 1.82 -2.41; O 143: 0.73 0.89 2.91; O 121: 1.16 2.09 -2.06; O 166: -0.92 -0.23 -3.02; O 97: -2.55 -1.57 -1.16; O 72: 1.21 -2.94 0.86; O 78: 2.78 -0.84 1.69; Ga 35: -3.30 0.25 -0.94; O 157: 0.11 -2.94 -1.81; O 105: 3.13 1.43 -0.56; Zn 70: 0.04 -2.67 2.36; Ga 25: 2.50 0.73 -2.44; In 17: 1.99 3.18 -0.38; O 145: 0.58 3.58 1.07; Zn 68: -3.18 -1.32 1.76; Zn 52: 3.62 0.83 1.30", "nuclei": [{"nucleus": "¹⁷O of atom 166", "is": "the most changed O within 4 Å", "neighbours_(and_how_many_O_each_metal_has)": "Ga at 1.87 Å (4 O), Ga at 1.91 Å (5 O), Zn at 2.15 Å (4 O), Zn at 2.24 Å (3 O)", "from_the_defect_Å": 3.17, "in_the_perfect_film": "Ga at 1.84 Å (4 O), Ga at 1.85 Å (5 O), Zn at 2.04 Å (4 O)", "moved_from_there_Å": 0.08, "in_the_perfect_film_in_r²SCAN": {"C_Q_MHz": 5.17, "η": 0.18}, "C_Q_MHz": {"r²SCAN": 2.61, "LAK": 2.45, "HSE06": 2.74}, "η": {"r²SCAN": 0.26, "LAK": 0.27, "HSE06": 0.29}}, {"nucleus": "⁷¹Ga of atom 37", "is": "a metal with a share of the trapped electrons", "neighbours": "O at 1.86, 1.89 and 1.92 Å; nearest metal Zn at 2.69 Å", "from_the_defect_Å": 1.62, "in_the_perfect_film": "O at 1.81, 1.84, 1.85 and 1.89 Å; nearest metal Ga at 3.10 Å", "moved_from_there_Å": 0.25, "s_electrons_gained_in_r²SCAN": 0.07, "in_the_perfect_film_in_r²SCAN": {"C_Q_MHz": 14.5, "η": 0.87}, "C_Q_MHz": {"r²SCAN": -15.2, "LAK": -16.3, "HSE06": -16.1}, "η": {"r²SCAN": 0.93, "LAK": 0.85, "HSE06": 0.9}}, {"nucleus": "⁶⁷Zn of atom 50", "is": "a metal with a share of the trapped electrons", "neighbours": "O at 1.95, 1.99 and 2.04 Å; nearest metal Zn at 2.47 Å", "from_the_defect_Å": 1.82, "in_the_perfect_film": "O at 1.92, 1.92, 2.07 and 2.09 Å; nearest metal Zn at 2.67 Å", "moved_from_there_Å": 0.32, "s_electrons_gained_in_r²SCAN": 0.05, "in_the_perfect_film_in_r²SCAN": {"C_Q_MHz": -25.1, "η": 0.58}, "C_Q_MHz": {"r²SCAN": -16.0, "LAK": -15.8, "HSE06": -16.3}, "η": {"r²SCAN": 0.3, "LAK": 0.31, "HSE06": 0.31}}], "other_atoms_within_4_Å": {"columns": "the atom (and its neighbours), its distance from the defect in Å, C_Q in MHz in the perfect film in r²SCAN, the same here in r²SCAN, LAK and HSE06, and η here in r²SCAN", "rows": ["Zn 69 (3 O, was 4 O) 1.77 30.9 20.6 21.5 21.3 0.14", "O 75 (Ga2Zn) 2.76 5.56 4.99 4.70 5.17 0.33", "O 85 (GaZn3) 2.87 1.84 1.68 1.54 1.72 0.18", "O 123 (GaZn2) 2.99 5.82 5.26 4.86 5.45 0.68", "O 136 (Ga2Zn) 3.11 4.93 5.18 4.84 5.34 0.90", "Zn 67 (4 O) 3.12 -21.9 -27.7 -28.1 -28.7 0.57", "O 143 (In2Ga) 3.13 4.28 3.95 3.71 4.15 0.47", "O 121 (InGaZn2) 3.16 3.34 2.73 2.64 2.80 0.35", "O 97 (Ga3Zn) 3.21 -2.76 -3.80 -3.65 -3.88 0.30", "O 72 (InZn3) 3.30 1.78 2.17 2.10 2.28 0.66", "O 78 (InZn3) 3.36 3.22 3.06 2.90 3.16 0.33", "Ga 35 (4 O) 3.44 34.8 33.4 33.5 34.5 0.76", "O 157 (In2GaZn) 3.46 2.19 -2.05 -1.94 -2.12 0.46", "O 105 (In2GaZn) 3.49 2.14 2.27 2.14 2.36 0.90", "Zn 70 (4 O) 3.57 16.6 14.5 14.9 15.0 0.97", "Ga 25 (5 O) 3.57 -11.1 -9.8 -10.0 -10.3 0.56", "In 17 (5 O) 3.77 245 269 266 279 0.70", "O 145 (In2Ga) 3.78 5.46 5.55 5.21 5.76 0.31", "Zn 68 (4 O) 3.87 10.2 10.6 10.9 10.9 0.71", "Zn 52 (4 O) 3.93 17.6 -19.2 19.6 -20.1 1.00"]}, "run_times": ["r²SCAN ground state, with core levels and field gradients, in VASP, 2 runs (167 to 168 atoms): 888 to 926 s each on 16 vCPUs (AMD EPYC).", "LAK ground state, with core levels and field gradients, in VASP (167 atoms): 758 s on 16 vCPUs (Intel Xeon).", "HSE06 ground state, with core levels and field gradients, in VASP (167 atoms): 2,785 s on 16 vCPUs (AMD EPYC)."]}